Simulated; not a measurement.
{"formula": "ScZr2Al2", "space_group": "P4/mbm", "property": "plasma frequency and Fermi velocity", "method": {"name": "r²SCAN", "program": "The DFT code and BoltzTraP2 26.3.1", "known_error": "In our tests on 28 metals, its plasma frequencies missed the measured ones by 13% in the median and were mostly too high, most of all in the magnets Fe and FeSn, at 1.7 and 2.6 times the measured."}, "notes": ["BoltzTraP2 interpolated the bands from 110 irreducible k-points. The sums over the Fermi surface are at 300 K, without spin–orbit coupling. The plasma frequency is Drude's, unscreened. All electrons are taken to have one mean free path λ, which isn't calculated. Correlations that make electrons heavier are left out.", "These are the figures of the magnetic order that is given, and can change much with that order."], "caution": "The crystal's structure or ground state is in some doubt; see the notes after the results.", "structure": {"cell": {"a": 7.689, "c": 3.518}, "sites": [["Sc", "2a", 0, 0, 0], ["Zr", "4h", 0.1758, 0.6758, 0.5], ["Al", "4g", 0.3788, 0.8788, 0]], "relaxed_in": "r²SCAN", "starting_structure": "a calculated one from the Alexandria database"}, "values": {"plasma_frequency_eV": 3.42, "rms_fermi_velocity_1e5_m_per_s": 2.91, "resistivity_times_mean_free_path_1e-16_ohm_m2": 14.0, "lowest_plasma_frequency_eV": 2.2, "highest_plasma_frequency_eV": 5.04, "resistivity_times_mean_free_path_along_best_axis_1e-16_ohm_m2": 7.5, "resistivity_times_mean_free_path_along_worst_axis_1e-16_ohm_m2": 24.7, "spin_polarisation_of_current_percent": 17}, "ground_state": {"method": "r²SCAN", "program": "dft", "energy_above_hull_meV_per_atom": 61, "magnetic_order": "ferromagnetic", "kind_of_order_is_decided_in_this_method": false}, "notes_on_the_results": {"notes": ["The plasma frequency is 2.20 eV in the ab plane and 5.04 along c, with a root mean square of 3.42.", "The resistivity times λ is 24.7 × 10⁻¹⁶ Ω m² in the ab plane and 7.50 along c, with a harmonic mean of 14.0.", "The mean plasma frequency is 2.62 eV for the majority spin and 2.20 eV for the minority spin, which add in squares. In these sums the two spins have 0.63 and 0.47 states per eV and atom, with root-mean-square velocities of 2.94 and 2.87 × 10⁵ m/s. With one relaxation time, the current's spin polarisation is 17%, in favour of the majority spin.", "The remaining notes are on the crystal's structure and ground state.", "The magnetic order is undecided, since the lowest states are too close to rank with confidence. DFT often gives a metal weak moments that the real one lacks, so this one's may not be real."]}, "run_times": {"this_property": ["r²SCAN single point with band energies, 3 runs (10 atoms, 448 k-points, spin-polarised): from 29 s (bands at 48 k-points) to 47 s (bands at 110 k-points) on 16 vCPUs (Intel Xeon), summing to 1.9 min.", "BoltzTraP2, band interpolation and Boltzmann transport, 2 runs (10 atoms, 19 bands): 5 s (110 irreducible k-points) and 7 s (48 irreducible k-points) on 4 vCPUs (Intel Xeon).", "Together these used 31 vCPU-minutes."]}}